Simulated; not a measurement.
{"fragment": "SiOC(CH3)(CHC(CH3)(O))", "formula": "SiC5H7O2", "face": "Co(0001)", "about": "Part of a network of reactions for the thermal atomic layer deposition of Co on itself. The slab was cut from the crystal at rev-vdW-DF2's lattice (a = 2.478, c = 4.003 Å), and is 6.0 Å thick, with its lowest 50% of atoms held. It's a magnet in rev-vdW-DF2, with up to 1.7 μB on an atom, and the learned potentials that proposed its structures take no spin. In rev-vdW-DF2's tests of this slab with Cl, CO and an adatom, a finer k-mesh than the energies' moved an energy of adsorption by up to 0.02 eV (1.2%), a wider cell (where the site was the same) by 0.01 eV (0.7%), and more held layers by 0.02 eV (0.9%), where the percentages are of those energies' mean size. r²SCAN+rVV10 makes the clean slab a stronger magnet than rev-vdW-DF2 does (1.80 μB an atom against 1.67), and can stand apart on it: counted from CH₄ and H₂, it puts a C atom 0.67 eV higher, against at most 0.13 on the pure metals without spin.", "method": "Plane-wave PAW DFT. rev-vdW-DF2 made the structures and vibrations, from starts that learned potentials proposed, and r²SCAN+rVV10, optB88-vdW and RPBE are single points on those structures. optB88-vdW is close kin to rev-vdW-DF2, so their agreement shows little, and RPBE has no dispersion, so it binds large fragments too weakly. A star marks what is adsorbed. Each fragment is alone in its cell on a clean face, where a film that grows is crowded and rough. Energies are electronic, with no zero-point energy unless they say so. The slab is Co64, with its lowest 32 atoms held, in a cell of 0.85 nm² by 25 Å, with a dipole correction. Its k-mesh is 2×2 shifted for structures and 3×3 shifted for energies, which are extrapolated from a Gaussian smearing of 0.2 eV. Each energy had a search for lower electronic states. rev-vdW-DF2's also tested for a magnet, and the other methods have spin only where it found one. Free molecules and solids were relaxed in rev-vdW-DF2 too, in cells and meshes of their own, and each method has one cutoff for them and the slab. Atoms count as bonded within 1.22 times the sum of their covalent radii plus 0.1 Å, and hollows of different stacking aren't told apart. Wavenumbers are with the slab held still, so by the reduced mass the stretch of a bond to one of its atoms is too low, by up to about half where that atom is much the lighter.", "search": "The learned potential PET-MAD relaxed 112 starts, which were made by docking it at random sites. It then tried 96 changes to the lowest. Another learned potential relaxed 144 more starts. DFT relaxed 5 of the proposed structures.", "known_errors": ["Against 9 binding energies of H, O and small molecules on Ru, Rh and Ir, derived from measurements, the mean absolute error was 0.33 eV (29% of the mean size) in rev-vdW-DF2, 0.49 (43%) in r²SCAN+rVV10, 0.33 (29%) in optB88-vdW and 0.29 (25%) in RPBE. In rev-vdW-DF2, all of them were too strong. RPBE's error is mostly that of NH₃ and two alkanes, which it binds too weakly or not at all. In rev-vdW-DF2, 7 differences between them of over 0.2 eV (0.61 on average) were 25% off, and 100% had the right sign. So rev-vdW-DF2 missed our pass mark (0.2 eV and 25%, with differences under 50% off and 85% right in sign). Trends between faces are barely tested. No measured case had a halogen, a precursor or a large ligand, or was on Mo or a compound.", "A random 75 early fragments were searched again, about three times as hard and from another seed. In rev-vdW-DF2 that found a state over 0.1 eV lower (3% of a mean formation energy) in 6 of them, by at most 0.8 eV. The larger ones among them had had about 50 to 65 starts on PET-MAD, where later ones have 112."], "first_starts_that_became_something_else_on_PET-MAD": {"cyclo[C(CH3)(CHC(CH3)(O))OSi]*": 30, "acac* + Si*": 16, "cyclo[C(CH3)CHC(CH3)OSiO]*": 3, "[CH3][C]1[CH][C]2([CH3])[O][Si]2[O]1*": 2, "others": 4}, "formation_energy_eV": {"reaction": "5 CH4(g) + 2 H2O(g) + SiH4(g) → SiOC(CH3)(CHC(CH3)(O))* + 10.5 H2(g)", "rev-vdW-DF2": 3.38, "r²SCAN+rVV10": 4.13, "optB88-vdW": 3.31, "RPBE": 6.2, "range": "2.89 eV, 68% of their mean size (0.82 eV without RPBE)", "signs": "agree"}, "in_rev-vdW-DF2": {"bonded": "C to 1 Co; O to 3 Co; Si to 3 Co", "bonds_to_the_slab_Å": {"C5–Co(s)": [2.06], "O6–Co(s)": [2.01, 2.02, 2.15], "Si15–Co(s)": [2.19, 2.22, 2.23]}, "own_bonds_Å": {"C1–C5": 1.51, "C5–O6": 1.37, "C5–C7": 1.46, "C7–C9": 1.36, "C9–C10": 1.49, "C9–O14": 1.38, "O14–Si15": 1.69}, "bader_charge_e": -0.18, "bader_charges_e": {"C1": 0.02, "C5": 0.43, "O6": -1.07, "C7": -0.04, "C9": 0.5, "C10": 0.04, "O14": -1.35, "Si15": 1.09}, "work_function_eV": {"clean": 5.21, "with_it": 4.21}, "d_band_centre_of_the_bonded_atoms_when_clean_eV": -1.39, "moment_of_the_cell_μB": {"clean": 106.89, "with_it": 104.78}, "largest_move_of_a_slab_atom_Å": 0.21, "wavenumbers_cm-1": "63 90 102 120 162 182 188 195 209 229 244 261 277 357 395 448 500 542 582 711 757 804 900 954 994 1002 1011 1108 1185 1220 1280 1346 1357 1398 1409 1413 1424 1574 2889 2908 2941 2979 3038 3050 3051", "poses_and_their_eV_above_it_on_the_structures_mesh": [["C to 1 Co; O to 3 Co; Si to 3 Co", 0.0], ["C to 1 Co; O to 3 Co; Si to 3 Co", 0.02], ["C to 1 Co (×2); O to 2 Co; C to 2 Co; Si to 3 Co", 0.05], ["C to 1 Co (×3); O to 2 Co; Si to 4 Co", 0.29]], "structure_Å": "C1 0.00 0.00 2.97; H2 0.02 -0.67 3.84; H3 -0.88 -0.26 2.36; H4 -0.11 1.03 3.32; C5 1.28 -0.19 2.19; O6 1.34 -1.38 1.50; C7 2.54 0.24 2.78; H8 3.34 -0.51 2.83; C9 2.80 1.48 3.29; C10 4.09 1.90 3.90; H11 4.57 2.65 3.24; H12 3.91 2.38 4.87; H13 4.77 1.05 4.02; O14 1.88 2.50 3.16; Si15 1.45 3.03 1.61; Co(s) 1.33 0.33 0.19; Co(s) 0.05 -1.92 0.05; Co(s) 2.64 -1.91 0.06; Co(s) 0.05 2.39 0.01; Co(s) 2.66 2.37 -0.10; Co(s) 1.35 4.61 0.05"}, "doubts": ["Some of these results are doubtful; see the notes after them."], "notes_on_the_results": {"doubts": ["In DFT 1 of its 5 starts didn't stay whole, and the lowest of those became cyclo[C(CH3)(CHC(CH3)(O))OSi]*, so this minimum may be a high and short-lived one, whose energy is no guide to how strongly the face binds it."]}, "run_times": ["a search for a fragment's poses with the learned potential PET-MAD (79 atoms): 755 s on 16 vCPUs (AMD EPYC).", "relaxations with a learned potential, and not DFT (79 atoms): 28 s on one shared H100.", "rev-vdW-DF2 relaxation of a slab, 6 runs (64 to 79 atoms): 82 to 516 s each on 16 vCPUs (AMD EPYC, Intel Xeon).", "rev-vdW-DF2 single point on a slab, with a search for lower electronic states, 3 runs (64 to 79 atoms): 125 to 431 s each on 16 vCPUs (AMD EPYC, Intel Xeon).", "r²SCAN+rVV10 single point on a slab, with a search for lower electronic states, 2 runs (64 to 79 atoms): 301 to 382 s each on 16 vCPUs (AMD EPYC).", "optB88-vdW single point on a slab, with a search for lower electronic states, 2 runs (64 to 79 atoms): 136 to 359 s each on 16 vCPUs (AMD EPYC, Intel Xeon).", "RPBE single point on a slab, with a search for lower electronic states, 2 runs (64 to 79 atoms): 103 to 165 s each on 16 vCPUs (AMD EPYC).", "rev-vdW-DF2 force constants of an adsorbate by finite differences in the DFT code, 3 runs (79 atoms): 943 to 1,914 s each on 16 vCPUs (Intel Xeon)."]}